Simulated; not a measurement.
{"material": "amorphous GaYO₃ on SiGe", "family": "amorphous insulators on silicon, germanium and other cubic channels", "design": {"channel": "SiGe", "host": "Ga", "guest": "Y", "share": 0.5, "nitrogen": 0}, "what": "one cell of amorphous GaYO₃", "formula": "Ga22Y22O66", "method": "Quenched from the melt with the learned potential PET-MAD, which also gave the vibrations, and relaxed with its cell in r²SCAN (our DFT code). The gap with vibrations is from one snapshot, so its difference from the gap at rest is noisy. A gap is at Γ. It passes over one filled level for every 20 anions, and up to as many empty ones that are spread over fewer than ten atoms. The optical permittivity is from r²SCAN in VASP.", "check_against_measurements": {"summary": "This method failed its check, against internal photoemission from one group on 12 channels and photoemission from seven groups on silicon. Between channels, a change in the insulator's conduction edge over the channel's valence edge was 0.68 eV off (root mean square), where 0.5 was allowed and predicting no change gives 0.70. A change of insulator was 0.69 eV off for electrons, against 0.64, and 0.87 for holes, against 0.92. Without silica, both were about twice as far off as predicting no change. Against internal photoemission, the conduction edges of insulators other than silica lay 0.5 eV too low on silicon, on average, and 0.5 eV too high on germanium. Barriers for holes were 0.7 eV too high on average, and Al₂O₃'s and HfO₂'s on silicon 0.9 to 2.3 eV too high. Nine of the alloy channels weren't compared, SiGe among them. The channel's gap, which the barrier for electrons subtracts, is unchecked, as are the density, the permittivity and the bonds.", "properties": {}}, "caveats": ["By our own rule, a cell is partly crystallised if its cations' strongest Bragg peak is over half a perfect crystal's. Glassy ones have 0.15 to 0.4 of it, and some lie between.", "The hybrid's gaps of these glasses can miss those of real films by about 2 eV either way. Silica's is 9.9 eV against a measured 8.9 (Afanas'ev and Stesmans, 2000)."], "quench_ps": 14.4, "partly_crystallised": false, "density_g_cm3": 4.788, "optical_permittivity_zz": 3.409, "gap_ev": {"r2scan": 3.647, "hse06": 4.703, "dielectric_dependent_pbe0": 5.849, "dielectric_dependent_pbe0_with_vibrations": 5.676}, "cations": {"Ga": {"anions_around": 4.273, "median_bond_angstrom": 1.86}, "Y": {"anions_around": 6.227, "median_bond_angstrom": 2.289}}, "largest_force_left_ev_angstrom": 0.042, "structure_from_learned_potential": {"lattice_angstrom": [[11.626, 0.0, 0.0], [0.0, 11.626, 0.0], [0.0, 0.0, 11.626]], "sites_fractional": [["Y", 0.0748, 0.566, 0.7743], ["O", 0.2403, 0.5292, 0.4142], ["O", 0.3067, 0.3489, 0.6301], ["Y", 0.869, 0.1301, 0.9884], ["Ga", 0.4686, 0.6772, 0.2277], ["Y", 0.5935, 0.4639, 0.6832], ["O", 0.0124, 0.975, 0.5922], ["Ga", 0.9551, 0.6058, 0.2684], ["Ga", 0.4163, 0.2147, 0.3768], ["O", 0.3281, 0.924, 0.4854], ["Ga", 0.4939, 0.805, 0.7848], ["O", 0.2209, 0.1164, 0.1295], ["Y", 0.712, 0.9154, 0.7045], ["Ga", 0.7452, 0.9349, 0.4265], ["Ga", 0.1631, 0.136, 0.2764], ["Ga", 0.6805, 0.2094, 0.8011], ["O", 0.6355, 0.2789, 0.6707], ["Y", 0.6906, 0.2105, 0.4935], ["Ga", 0.6299, 0.7633, 0.0225], ["O", 0.7061, 0.56, 0.5696], ["O", 0.6097, 0.4107, 0.037], ["O", 0.2225, 0.5982, 0.6525], ["O", 0.5443, 0.5604, 0.3342], ["Y", 0.6076, 0.7079, 0.4835], ["O", 0.4221, 0.8417, 0.193], ["O", 0.4476, 0.1198, 0.2524], ["Ga", 0.2558, 0.2192, 0.7053], ["O", 0.8483, 0.3075, 0.5582], ["O", 0.0576, 0.5261, 0.1793], ["O", 0.713, 0.5011, 0.8165], ["O", 0.0585, 0.3814, 0.7939], ["O", 0.3134, 0.0831, 0.6585], ["O", 0.6218, 0.8575, 0.3566], ["Y", 0.9917, 0.8884, 0.2127], ["Y", 0.264, 0.8409, 0.3223], ["Y", 0.4663, 0.0104, 0.5885], ["O", 0.9831, 0.6433, 0.4169], ["O", 0.0588, 0.4538, 0.5394], ["O", 0.3672, 0.598, 0.1267], ["O", 0.3945, 0.704, 0.3781], ["Ga", 0.7493, 0.4281, 0.9471], ["O", 0.6378, 0.7465, 0.7649], ["O", 0.7596, 0.7134, 0.9576], ["O", 0.9048, 0.7152, 0.164], ["Y", 0.805, 0.6643, 0.7731], ["Y", 0.9721, 0.2564, 0.6887], ["O", 0.9746, 0.1072, 0.8194], ["O", 0.7124, 0.0745, 0.3314], ["Y", 0.8751, 0.4924, 0.5065], ["O", 0.4144, 0.2897, 0.0695], ["Ga", 0.8723, 0.6349, 0.0322], ["O", 0.2491, 0.8903, 0.9938], ["O", 0.1285, 0.9301, 0.8116], ["Ga", 0.3388, 0.4936, 0.6778], ["O", 0.7909, 0.2851, 0.8912], ["O", 0.987, 0.9998, 0.06], ["Y", 0.3327, 0.7438, 0.57], ["O", 0.2262, 0.2105, 0.8604], ["O", 0.2188, 0.4501, 0.9834], ["O", 0.7314, 0.0614, 0.8476], ["O", 0.6481, 0.1469, 0.105], ["O", 0.4453, 0.0291, 0.0306], ["O", 0.5511, 0.1894, 0.8922], ["Ga", 0.5815, 0.0267, 0.9284], ["O", 0.3805, 0.366, 0.378], ["O", 0.1256, 0.2093, 0.6011], ["O", 0.8463, 0.4932, 0.31], ["O", 0.1701, 0.6742, 0.9026], ["O", 0.6077, 0.6667, 0.1464], ["Ga", 0.99, 0.9644, 0.7483], ["Y", 0.5759, 0.9791, 0.219], ["Ga", 0.3721, 0.1459, 0.1157], ["Y", 0.1785, 0.035, 0.5271], ["O", 0.4823, 0.7753, 0.95], ["O", 0.0378, 0.2502, 0.0139], ["Ga", 0.395, 0.8755, 0.0397], ["Y", 0.1822, 0.6279, 0.0865], ["O", 0.9422, 0.5981, 0.8983], ["Ga", 0.2207, 0.8122, 0.8562], ["O", 0.0871, 0.2715, 0.2998], ["Ga", 0.1249, 0.5995, 0.4976], ["O", 0.8898, 0.8958, 0.3706], ["O", 0.14, 0.7697, 0.2061], ["O", 0.8257, 0.483, 0.0748], ["Ga", 0.1382, 0.3302, 0.9212], ["Y", 0.1384, 0.0577, 0.9598], ["O", 0.5087, 0.8199, 0.5989], ["Ga", 0.4021, 0.5229, 0.4086], ["O", 0.6692, 0.3155, 0.3187], ["O", 0.8591, 0.2209, 0.1578], ["Y", 0.986, 0.3529, 0.1659], ["O", 0.4474, 0.5573, 0.5676], ["O", 0.1567, 0.7632, 0.494], ["O", 0.6426, 0.922, 0.044], ["O", 0.4349, 0.4882, 0.8032], ["Y", 0.404, 0.4671, 0.9909], ["O", 0.5087, 0.1623, 0.4878], ["O", 0.7607, 0.8074, 0.544], ["O", 0.6939, 0.0306, 0.5579], ["Ga", 0.7289, 0.1979, 0.2346], ["Y", 0.9527, 0.802, 0.5319], ["Ga", 0.5657, 0.2588, 0.0331], ["O", 0.2632, 0.1645, 0.4016], ["O", 0.3393, 0.7948, 0.7538], ["O", 0.532, 0.9642, 0.7857], ["Y", 0.1924, 0.3444, 0.4561], ["O", 0.8818, 0.851, 0.749], ["O", 0.1275, 0.9888, 0.3249], ["O", 0.9488, 0.6327, 0.6469], ["Y", 0.6793, 0.4839, 0.2224]]}, "structure_after_r2scan": {"lattice_angstrom": [[12.135, 0.026, -0.081], [0.026, 11.454, 0.032], [-0.081, 0.032, 11.343]], "sites_fractional": [["Y", 0.0698, 0.5686, 0.7771], ["O", 0.2407, 0.5341, 0.4261], ["O", 0.3068, 0.344, 0.6325], ["Y", 0.8764, 0.1277, 0.9856], ["Ga", 0.4685, 0.6789, 0.2249], ["Y", 0.5882, 0.4673, 0.6862], ["O", 0.0096, 0.9799, 0.5902], ["Ga", 0.9514, 0.6054, 0.265], ["Ga", 0.4142, 0.2142, 0.3785], ["O", 0.3203, 0.919, 0.4783], ["Ga", 0.4955, 0.8021, 0.7701], ["O", 0.2298, 0.1093, 0.1299], ["Y", 0.7184, 0.918, 0.7094], ["Ga", 0.7492, 0.9343, 0.4263], ["Ga", 0.1698, 0.1387, 0.2762], ["Ga", 0.6874, 0.2151, 0.8039], ["O", 0.6394, 0.285, 0.6708], ["Y", 0.6908, 0.2119, 0.4961], ["Ga", 0.6299, 0.7626, 0.018], ["O", 0.7071, 0.555, 0.5724], ["O", 0.609, 0.4128, 0.0467], ["O", 0.2216, 0.5908, 0.6656], ["O", 0.5397, 0.5661, 0.3386], ["Y", 0.6093, 0.7104, 0.4962], ["O", 0.433, 0.845, 0.184], ["O", 0.4419, 0.1111, 0.2546], ["Ga", 0.2549, 0.2134, 0.707], ["O", 0.8503, 0.3046, 0.5593], ["O", 0.0524, 0.5247, 0.178], ["O", 0.7026, 0.5033, 0.8228], ["O", 0.058, 0.3808, 0.7957], ["O", 0.3102, 0.0749, 0.6615], ["O", 0.624, 0.8585, 0.3617], ["Y", 0.9983, 0.8876, 0.2194], ["Y", 0.2792, 0.8603, 0.2988], ["Y", 0.4559, 0.0088, 0.5875], ["O", 0.9873, 0.6481, 0.4134], ["O", 0.0566, 0.4496, 0.5342], ["O", 0.3649, 0.6029, 0.1246], ["O", 0.3798, 0.7037, 0.3663], ["Ga", 0.742, 0.4298, 0.9559], ["O", 0.6344, 0.7402, 0.7409], ["O", 0.7562, 0.7211, 0.9501], ["O", 0.9101, 0.7211, 0.1593], ["Y", 0.7988, 0.657, 0.7629], ["Y", 0.981, 0.2537, 0.6803], ["O", 0.9765, 0.1068, 0.8194], ["O", 0.7132, 0.0749, 0.3317], ["Y", 0.8748, 0.4909, 0.5088], ["O", 0.4164, 0.2874, 0.0679], ["Ga", 0.8673, 0.6422, 0.027], ["O", 0.2603, 0.8905, 0.9911], ["O", 0.128, 0.9266, 0.8092], ["Ga", 0.3378, 0.4908, 0.6826], ["O", 0.7909, 0.2879, 0.9007], ["O", 0.9931, 0.9979, 0.0621], ["Y", 0.3219, 0.7369, 0.5633], ["O", 0.221, 0.2058, 0.8641], ["O", 0.221, 0.4471, 0.9876], ["O", 0.7343, 0.0637, 0.8503], ["O", 0.6408, 0.149, 0.1126], ["O", 0.4493, 0.0313, 0.0201], ["O", 0.5591, 0.1944, 0.8894], ["Ga", 0.5844, 0.0304, 0.9249], ["O", 0.3763, 0.3685, 0.3713], ["O", 0.1307, 0.2052, 0.5988], ["O", 0.8431, 0.5006, 0.3135], ["O", 0.1623, 0.678, 0.9079], ["O", 0.6043, 0.6672, 0.1449], ["Ga", 0.9911, 0.9609, 0.7492], ["Y", 0.5784, 0.9819, 0.2191], ["Ga", 0.3743, 0.1409, 0.1107], ["Y", 0.1751, 0.0236, 0.529], ["O", 0.4903, 0.773, 0.9388], ["O", 0.041, 0.2479, 0.0188], ["Ga", 0.4046, 0.875, 0.0251], ["Y", 0.1821, 0.6249, 0.093], ["O", 0.934, 0.5985, 0.8936], ["Ga", 0.2246, 0.8097, 0.8525], ["O", 0.0926, 0.2727, 0.2992], ["Ga", 0.119, 0.5997, 0.4991], ["O", 0.8886, 0.8965, 0.3707], ["O", 0.1474, 0.7735, 0.2084], ["O", 0.8187, 0.4922, 0.08], ["Ga", 0.1382, 0.3288, 0.9249], ["Y", 0.1386, 0.0527, 0.9623], ["O", 0.4924, 0.8174, 0.5928], ["Ga", 0.398, 0.5268, 0.4063], ["O", 0.6761, 0.3194, 0.3211], ["O", 0.8584, 0.2181, 0.1574], ["Y", 0.9835, 0.3495, 0.1687], ["O", 0.4418, 0.5569, 0.5698], ["O", 0.1422, 0.7632, 0.525], ["O", 0.6409, 0.9232, 0.042], ["O", 0.4355, 0.485, 0.8075], ["Y", 0.3991, 0.4669, 0.9947], ["O", 0.5112, 0.1609, 0.4879], ["O", 0.7626, 0.8036, 0.5465], ["O", 0.7094, 0.0325, 0.5605], ["Ga", 0.7322, 0.2004, 0.2337], ["Y", 0.9498, 0.8025, 0.5361], ["Ga", 0.5628, 0.2614, 0.0361], ["O", 0.2676, 0.1637, 0.4045], ["O", 0.3409, 0.7956, 0.7522], ["O", 0.5401, 0.9637, 0.7786], ["Y", 0.1956, 0.3454, 0.4582], ["O", 0.8843, 0.8493, 0.7476], ["O", 0.1297, 0.9912, 0.3264], ["O", 0.9414, 0.6246, 0.6452], ["Y", 0.6783, 0.4915, 0.2281]]}, "run_times": ["r²SCAN and HSE06 on the channel's crystal in our DFT code (8 atoms): 40 s on 16 vCPUs (AMD EPYC).", "melt, quench and vibrations of the glass with PET-MAD, 6 runs (110 atoms): 2,255 to 2,352 s each on 4 vCPUs (AMD EPYC).", "r²SCAN relaxation of the glass in our DFT code, 6 runs (110 atoms): 158 to 882 s each on 16 vCPUs (AMD EPYC, Intel Xeon).", "levels of the glass in our DFT code, once with HSE06 and twice with dielectric-dependent PBE0, 6 runs (110 atoms): 280 to 1,529 s each on 16 vCPUs (AMD EPYC, Intel Xeon).", "melt and quench of the insulator on the channel with PET-MAD, 10 runs (229 atoms): 613 to 1,664 s each on 16 vCPUs (AMD EPYC, Intel Xeon).", "r²SCAN relaxation of the stack in our DFT code, 10 runs (229 atoms): 154 to 571 s each on 16 vCPUs (AMD EPYC, Intel Xeon)."]}